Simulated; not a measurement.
{"formula": "Sr2PtGa3", "space_group": "Pmm2", "property": "optical response and colour of a metal", "method": {"name": "r²SCAN", "program": "dft", "known_error": "In our tests on 21 metals, its reflectance near 633 nm missed the measured one by 4 percentage points in the median, but by 19 to 28 in copper, TiN and AuAl₂, and in an earlier test by 38 in VN."}, "notes": ["The spectrum is that of independent particles, without local fields or spin–orbit coupling. The free electrons' damping isn't calculated, but taken as 0.1 eV. The transitions between bands are smeared by 0.1 eV, and their lifetimes, which would smooth peaks and dips, are left out.", "A reflectance is a flat surface's at normal incidence, and the colour is that of its mirror reflection in daylight. They and ε are means over polarisations. The film is free-standing and has that mean ε, and the sunlight is AM1.5G. The sphere is far smaller than the wavelength, and a value for a range is a mean over photon energy. The dip is the lowest clear local minimum from 390 to 750 nm, and its place is only rough.", "The lowest plasmon is taken as the first energy at which ε₁ rises through zero with an ε₂ under 2, or under 5 if that zero is sharp. The strongest peak of energy loss can lie far higher."], "values": {"unscreened_plasma_energy_of_free_electrons_eV": 4.32, "least_unscreened_plasma_energy_over_polarisations_eV": 3.75, "polarisation_of_plasmon_and_onset": "along c", "lowest_plasmon_eV": 3.06, "interband_onset_eV": null, "width_of_clear_window_above_plasmon_eV": 0.0, "reflectance_percent": {"450 nm": 43, "550 nm": 52, "633 nm": 59, "650 nm": 59}, "permittivity_at_633_nm": {"ε1": -6.1, "ε2": 12}, "dip_in_reflectance": {"wavelength_nm": 400, "reflectance_percent": 32}, "interband_ε2": {"0.5 eV": 52, "0.75 eV": 30, "1 eV": 23, "1.25 eV": 25, "1.5 eV": 16, "2 eV": 11, "3 eV": 6.2, "5 eV": 4.4}, "plasmonic_quality_−ε1/ε2_at_633_nm": 0.52, "colour_CIELAB": {"L*": 79, "a*": 1, "b*": 11, "C*": 11}, "sunlight_absorbed_by_an_opaque_piece_percent": 42, "daylight_through_a_10_nm_film_percent": 42, "width_of_hyperbolic_range_eV": 0.11, "absorption_of_a_small_sphere_in_water_um2_per_um3": {"400 to 700 nm": 28, "700 to 1350 nm": 8.6}, "mean_interband_ε2_from_800_to_2500_nm": 27}, "structure": {"cell": {"a": 4.526, "b": 4.335, "c": 7.609}, "sites": [["Sr", "1a", 0, 0, 0], ["Sr", "1b", 0, 0.5, 0.4815], ["Pt", "1c", 0.5, 0, 0.3219], ["Ga", "1c", 0.5, 0, 0.6535], ["Ga", "1d", 0.5, 0.5, 0.1584], ["Ga", "1d", 0.5, 0.5, 0.819]], "relaxed_in": "r²SCAN", "starting_structure": "a calculated one from the Alexandria database"}, "ground_state": {"method": "r²SCAN", "program": "dft", "energy_above_hull_meV_per_atom": 41, "magnetic_order": "none"}, "notes_on_the_results": {"notes": ["The free electrons' plasma energy is 4.32 eV (3.7 along a, 4.5 along b and 4.7 along c). The plasmon is given for light polarised along c, where the crystal conducts best. With the transitions between bands, the lowest plasmon lies at 3.06 eV, where that polarisation's ε₁ rises through zero and ε₂, with the free electrons' part, is 2.9. With such a loss a zero counts only if its width is under a fifth of its energy, and this one's width is 0.38 eV. By axis, the lowest plasmons are: none under 8 eV (a zero at 1.39 eV is too damped) along a, none under 8 eV along b and 3.06 eV along c.", "Up to 8 eV, the mean ε₂ of the transitions between bands has a local peak of 7.8 at 3.7 eV. For light polarised along c, the ε₂ of the transitions between bands is already over 1 at 0.3 eV, the lowest energy that is looked at, so no onset is given. It is over 1 at the plasmon, so no clear window, in which it would stay under 1, opens there.", "At 633 nm, by axis, ε is 4.3 + 8.6i along a, −9.0 + 21i along b and −14 + 6.5i along c. Depending on the polarisation, it reflects 34% along a, 64% along b and 81% along c, a contrast of 47 points.", "Between 0.5 and 5 eV, a small sphere of it in water absorbs with its most prominent peak at 2.87 eV, where its cross-section for each volume is 47 μm² per μm³ and ε is −2.7 + 3.3i for the polarisation that absorbs most. By 5 eV that cross-section has risen further, to 85. The sphere's plasmon needs ε₁ near −3.5 and a small ε₂.", "From 1.67 eV to 1.78 eV the crystal is hyperbolic: ε₁ is negative for one polarisation and positive for another, and in both larger in size than ε₂. The loss matters least at 1.72 eV, where ε is 5.2 + 4.4i along a, −1.8 + 16i along b and −22 + 10i along c. Its lower end is set by the positive ε₁, and just beyond it ε is 3.7 + 3.7i along a. Its upper end is set by the positive ε₁, and just beyond it ε is 6.1 + 6.2i along a."]}, "run_times": {"this_property": ["r²SCAN single point with independent-particle optics (6 atoms, 392 k-points, 196-point k-mesh for the optics, 97 bands, k·p interpolation between the k-points): 63 s on 4 vCPUs (AMD EPYC)."]}}